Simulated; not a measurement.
{"material": "amorphous Al₈₂Zr₁₃Ta₅ oxide", "nominal_atomic_percent": {"Al": 31.36, "O": 61.76, "Ta": 1.91, "Zr": 4.97}, "how_its_cells_were_made": "The learned potential PET-MAD-S 1.6 cooled 6 melts of about 102 atoms (starting temperature 2900 to 3400 K) at 64 to 74 K/ps, with its pressure corrected to DFT's, to 45% of their starting temperature, and then to 300 K in a few ps. VASP, in r²SCAN+rVV10 without spin, then relaxed each glass's atoms and volume at 0 K. Springs kept the hot anions from pairing. So fast a quench leaves more disorder than a real glass has, and the composition may really crystallise or unmix.", "cell": "Number 5 of 6. One cell's values scatter about the glass's.", "atoms_in_the_cell": {"Al": 32, "O": 63, "Ta": 2, "Zr": 5}, "structure": {"method": "A learned potential's quench, last relaxed in r²SCAN+rVV10 by our DFT code.", "cubic_cell_side_angstrom": 10.405, "positions_angstrom": {"Al": [[8.0, 0.53, 5.41], [6.25, 7.44, 7.61], [2.67, 8.61, 5.06], [4.72, 2.16, 8.66], [4.51, 8.52, 1.98], [3.96, 1.32, 0.73], [7.24, 0.55, 1.48], [6.09, 6.64, 0.19], [2.86, 0.61, 3.74], [3.44, 6.47, 6.85], [9.33, 4.89, 6.18], [1.41, 7.35, 2.78], [5.83, 10.39, 6.91], [3.75, 5.81, 1.91], [7.06, 7.59, 2.8], [2.72, 1.28, 6.55], [0.66, 4.59, 1.81], [5.45, 10.37, 3.74], [9.02, 9.86, 10.33], [1.56, 2.0, 1.78], [7.76, 1.52, 8.67], [4.58, 9.4, 9.49], [6.6, 3.35, 6.45], [1.93, 3.7, 7.36], [0.71, 1.68, 9.47], [0.57, 5.96, 9.5], [8.49, 7.64, 5.29], [9.24, 7.27, 1.18], [7.97, 5.17, 8.69], [9.25, 7.83, 8.14], [9.03, 3.15, 0.46], [1.64, 8.54, 8.09]], "O": [[6.39, 2.6, 8.09], [0.24, 10.39, 10.0], [1.31, 0.41, 2.68], [8.89, 7.77, 3.01], [5.48, 9.0, 7.96], [9.33, 2.11, 9.17], [10.3, 5.88, 0.71], [5.88, 1.24, 2.45], [2.44, 5.16, 6.29], [1.56, 4.58, 8.98], [0.4, 8.33, 1.61], [3.34, 1.91, 2.37], [2.19, 1.22, 0.22], [2.65, 8.06, 6.77], [9.46, 4.0, 4.6], [4.95, 0.71, 9.73], [7.51, 0.37, 10.04], [1.34, 7.53, 9.51], [7.35, 2.27, 5.27], [8.17, 2.06, 1.57], [4.4, 1.28, 4.52], [5.22, 6.54, 6.56], [2.33, 10.4, 5.4], [4.82, 5.47, 0.52], [2.92, 7.48, 1.83], [8.74, 9.96, 1.66], [2.35, 2.72, 5.59], [0.05, 8.89, 7.57], [0.46, 2.87, 0.56], [5.33, 4.02, 5.42], [9.53, 6.05, 8.44], [3.53, 7.05, 4.75], [5.19, 8.16, 0.2], [3.96, 4.71, 3.29], [1.66, 1.86, 7.94], [8.93, 8.18, 9.91], [1.11, 5.72, 3.19], [8.99, 1.11, 3.91], [3.72, 9.91, 1.12], [6.69, 6.38, 8.96], [7.58, 0.47, 7.24], [9.32, 4.09, 2.08], [7.85, 7.82, 7.03], [6.97, 7.04, 4.51], [0.31, 3.97, 6.66], [3.67, 3.51, 8.06], [2.41, 4.9, 0.99], [3.87, 9.42, 3.6], [9.68, 6.46, 5.64], [8.9, 9.37, 5.07], [6.27, 9.23, 2.51], [4.39, 1.03, 7.21], [2.84, 9.46, 9.06], [6.74, 3.87, 3.19], [7.94, 4.17, 10.03], [3.71, 6.16, 8.62], [1.2, 3.23, 2.98], [4.33, 2.94, 10.33], [7.79, 4.57, 7.0], [1.19, 8.46, 4.09], [6.34, 10.09, 5.23], [5.23, 6.92, 2.61], [7.48, 6.8, 1.25]], "Ta": [[3.45, 4.65, 9.7], [8.39, 2.99, 3.37]], "Zr": [[1.27, 4.27, 4.76], [9.94, 9.65, 3.33], [5.19, 5.99, 4.58], [1.83, 9.38, 0.46], [4.96, 2.95, 3.59]]}}, "density": {"method": "The volume that VASP's r²SCAN+rVV10 gave after the learned potential's quench.", "known_error": "It was 4% from the measured density (root mean square) in 45 oxide glasses and dense films.", "g_per_cm3": 3.96}, "thermal_conductivity": {"method": "Calculated by the harmonic theory of Allen and Feldman, in r²SCAN+rVV10 without spin, by our plane-wave PAW DFT code. That relaxed the cell's atoms again at its volume, to 0.003 eV/Å, and found its force constants by perturbation theory, at 500 eV and Γ. They were interpolated to 4×4×4 wavevectors, with the long-ranged forces of the Born charges. A mode's diffusivity sums its couplings to the others by the heat flux, and we gave that sum's delta function a Gaussian's standard deviation of 1.5 meV, which is four spacings of the lower half of the modes. The modes have Bose–Einstein statistics, and the structure is frozen at every temperature. Anharmonicity, the long free paths of sound waves, any electrons' heat and a film's interfaces are left out.", "known_error": "It usually reads low, and it failed its check on films. For about 55 bulk oxide glasses at room temperature, it gave a median 0.8 of the measured value, and 0.65 to 1.1 for eight in ten. About a quarter of those were measured as diffusivities, which we multiplied by our own heat capacities. For 19 oxide and nitride films the median was 0.8 too, but that range was 0.5 to 1.6, and it predicted the changes between one laboratory's films no better than assuming none. In–Zn and In–Ga–Zn oxides read 0.45 to 0.75, and no oxide of Hf or Zr could be checked. Other temperatures are nearly unchecked, and the cold values can be much lower still, as Si₃N₄'s was at 100 K.", "at_300_k_w_per_m_k": 1.21, "along_x_y_and_z_at_300_k_w_per_m_k": [1.19, 1.14, 1.31], "by_temperature_w_per_m_k": {"100 K": 0.454, "150 K": 0.724, "200 K": 0.937, "250 K": 1.1, "300 K": 1.21, "400 K": 1.37, "500 K": 1.46, "600 K": 1.51}}, "dielectric_response": {"method": "Perturbation theory in r²SCAN+rVV10 by our DFT code, on a shifted 2×2×2 mesh, with the ions' part from the harmonic modes at Γ. One soft mode can dominate that part in a cell.", "known_error": "These weren't themselves checked against measurements. In 356 oxide cells both constants were a median 2% above those of a method in VASP, whose static constant erred by about 25% against measured oxides. That one was 1.6 to 1.8 times too high for five of nine films with much La or Zr, and only 0.4 to 0.6 of the four highest measured constants, those of Nb₂O₅, SrTa₂O₆, LaLuO₃ and a bismuth borate.", "electronic_dielectric_constant": 3.2, "static_dielectric_constant": 10.7, "mean_born_charges_e": {"Al": 2.85, "O": -1.97, "Ta": 5.09, "Zr": 4.57}}, "run_times": ["r²SCAN+rVV10 relaxation, perturbation theory with a field and Allen–Feldman sums in our DFT code (102 atoms): 420 s on 16 vCPUs (AMD EPYC)."]}